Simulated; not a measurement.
{"material": "amorphous SiO₂/largely crystalline HfO₂ with an oxide layer of 75% Po and 25% Dy", "family": "dipole layers between amorphous silica and largely crystalline hafnia", "design": {"dopant": "Dy", "codopant": "Po", "share": 75}, "added_cations_1e14_per_cm2": {"Dy": 1.81, "Po": 5.44}, "method": "Learned potentials made this structure. NEP89 quenched the two films, and PET-MAD relaxed them, and then, with every mass set to 25 u, melted the middle of the stack at 5000 K, held it at 3200 K for 4.5 ps, cooled it to 1400 K in 9 ps and then to 100 K, and relaxed it. r²SCAN in our DFT code at 500 eV (PAW, Γ point, dipole correction) then relaxed it for up to 12 steps, towards 0.12 eV/Å. Atoms tagged 0 stayed where the potentials put them, and those tagged 2 moved as one body. The undoped stacks' and crystalline oxides' values were calculated beforehand in our DFT code, with the same PAW files. A threshold shift is the vacuum step of a blank, which is the same stack with a layer of HfO₂, less this stack's. The learned potential is poor for open 4f shells, so it melted Y in place of Dy, and only the DFT relaxation tells the two apart. There Dy is trivalent, with its 4f electrons held in the core, so their levels are left out of the gap.", "check_against_measurements": "This method missed its check: for six elements, differences between mean shifts were 0.32 V off, where 0.25 was allowed and predicting no change gives 0.44. That supports a large change's direction, and not its size. The other quantities are unchecked. Measured with Dy alone, in other stacks: about −0.25 V from a 1 nm cap, of which an unknown share reached the interface (Van Elshocht et al., Journal of Vacuum Science and Technology B 27, 209, 2009). No measured shift was compared for Po.", "limits": "There is no silicon channel, gate metal or fixed charge, and the layer was put at the interface by hand. The potentials have no explicit long-range electrostatics. PET-MAD's energies favour large dipoles more than r²SCAN's do, so it probably exaggerates differences between layers. The slab's free faces can set its gap. The melt's height is fixed by an assumed volume for each oxide, which the added thickness mostly repeats.", "note": "This is one small glass. Its step scatters from glass to glass by 0.6 to 1.2 V, depending on the layer, so only the mean of many is a prediction. A state's shares are as our DFT code divides it among the atoms, and another division would give other shares.", "caution": "Some of these results are doubtful; see the notes after them.", "zero_of_the_shifts": "The blank only adds HfO₂ to HfO₂, which should shift nothing, yet its vacuum step lies 0.26 ± 0.05 V from that of the stack with no layer, for an unknown cause. So the zero of these shifts is unsure by about that much, and those from the blank were mostly more negative than the measured ones.", "threshold_shift_of_all_cells_V": {"mean": -0.756, "standard_error": 0.068, "cells": 127, "mean_from_the_stack_with_no_layer": -0.495}, "r2SCAN": {"vacuum_step_hafnia_less_silica_eV": -0.492, "slab_gap_eV": 3.165, "highest_filled_state_shares": {"O": 0.95, "Si": 0.0, "Hf": 0.05, "Po": 0.0, "Dy": 0.0}, "lowest_empty_state_shares": {"O": 0.47, "Si": 0.02, "Hf": 0.03, "Po": 0.47, "Dy": 0.01}, "threshold_shift_V": -0.897, "largest_force_left_eV_per_angstrom": 1.645, "dopants": {"Dy": {"effective_coordination_number": 6.15, "oxygen_bond_angstrom": 2.319, "share_of_its_oxygens_on_Si": 0.36, "share_of_its_oxygens_on_Hf": 0.45}, "Po": {"effective_coordination_number": 3.85, "oxygen_bond_angstrom": 2.119, "share_of_its_oxygens_on_Si": 0.3, "share_of_its_oxygens_on_Hf": 0.5}}, "Si_O_Si_bridges": 44, "oxygens_on_one_Si": 8, "O_O_bonds": 0}, "structure_from_the_learned_potentials": {"cell_angstrom": [10.5, 10.5, 29.0], "elements": "O O O Si O O Si Si O O O O O O Si O O Si Si O O O Si O O Si Si Si Si O O O Si Si O O O O O O O O O Si O Si O O O O O O Si Si Si O Si O Si O Si O O Si O Si Si O O O O O O O Hf O O O Hf O O O Hf O O O O Hf Hf Hf O Hf Hf Hf O Hf Hf O Hf O Hf Hf O O O Hf Hf O O O O O Hf O O O Hf O O O Hf Hf O Hf O Hf Hf O O O O O O O O O Hf O O O O O O O O O Po O O Dy O O Po O O Po Po O O O O Dy O Po Po O O", "tags": "00101011101100111000011000001111010101111000110011001100011111110000110021212221121112122211212111211121221221111212221222212111111222112222121211111111111111111111111", "positions_angstrom": [[1.993, 1.491, 8.671], [4.124, 2.274, 7.274], [1.576, 3.046, 18.331], [9.264, 4.665, 5.75], [0.578, 8.464, 9.624], [5.684, 2.677, 5.243], [6.165, 10.282, 8.63], [3.833, 3.578, 11.114], [9.1, 10.189, 10.781], [8.797, 4.752, 7.304], [6.111, 8.131, 12.267], [0.689, 5.883, 9.691], [2.145, 7.383, 7.734], [10.11, 0.345, 8.426], [7.118, 5.906, 10.302], [8.493, 7.869, 13.133], [3.209, 3.546, 9.623], [0.971, 0.713, 7.664], [4.201, 2.12, 5.668], [4.209, 0.537, 5.306], [8.827, 8.846, 5.759], [5.394, 3.271, 10.867], [10.413, 9.916, 9.816], [0.707, 1.694, 6.381], [6.186, 9.282, 5.739], [2.077, 8.446, 6.502], [9.853, 7.606, 6.069], [4.667, 9.713, 6.127], [6.234, 1.892, 10.924], [3.788, 8.027, 11.07], [7.089, 5.732, 11.94], [6.913, 4.687, 9.242], [0.854, 7.152, 8.699], [9.078, 2.988, 10.879], [7.365, 2.613, 7.373], [3.767, 5.031, 11.858], [4.688, 10.034, 7.716], [5.107, 2.875, 13.977], [0.77, 2.054, 15.478], [3.291, 2.406, 12.134], [0.809, 4.862, 16.425], [10.065, 7.369, 7.696], [2.804, 2.816, 5.095], [7.881, 3.848, 8.291], [6.232, 1.21, 9.439], [10.128, 0.484, 11.856], [1.689, 9.894, 7.106], [1.978, 3.761, 7.372], [8.627, 6.51, 10.067], [5.867, 6.828, 9.948], [3.549, 8.567, 5.826], [7.71, 10.076, 7.763], [4.421, 1.695, 13.125], [9.95, 5.895, 10.789], [2.926, 2.761, 8.241], [8.186, 3.61, 5.077], [1.425, 3.113, 5.987], [5.936, 9.303, 9.88], [7.104, 7.041, 12.965], [2.086, 5.225, 14.168], [5.376, 8.12, 10.806], [0.94, 10.487, 11.002], [7.686, 2.386, 11.441], [9.978, 7.299, 13.516], [9.304, 6.249, 5.333], [7.235, 2.443, 5.751], [7.643, 9.903, 6.152], [7.726, 0.898, 5.46], [8.966, 3.094, 9.278], [0.014, 6.692, 12.068], [0.268, 4.088, 5.416], [0.856, 7.983, 5.518], [8.342, 4.836, 23.871], [9.357, 6.359, 18.126], [1.798, 3.084, 23.495], [1.417, 10.176, 18.162], [8.34, 1.337, 23.866], [0.326, 10.085, 22.11], [9.713, 8.334, 22.396], [4.211, 1.353, 20.24], [6.327, 4.531, 16.346], [0.324, 3.086, 22.108], [5.43, 8.384, 18.535], [9.601, 3.09, 18.367], [7.199, 2.346, 17.82], [3.049, 10.091, 21.912], [6.691, 6.455, 14.407], [1.799, 10.084, 23.497], [1.799, 6.583, 23.491], [7.049, 6.584, 23.499], [4.186, 10.111, 18.376], [0.317, 4.76, 18.59], [4.465, 8.336, 22.393], [2.787, 10.089, 19.797], [3.093, 8.336, 23.863], [8.014, 10.034, 19.807], [8.037, 6.523, 19.688], [9.418, 8.227, 20.132], [7.046, 3.084, 23.496], [9.483, 10.213, 18.488], [8.121, 3.028, 19.737], [5.311, 4.979, 18.13], [0.65, 1.335, 23.923], [4.194, 8.364, 20.269], [3.093, 4.834, 23.861], [9.712, 1.334, 22.396], [0.318, 1.387, 18.731], [5.902, 8.338, 23.923], [5.575, 3.083, 22.105], [4.208, 4.863, 20.187], [9.472, 1.404, 20.309], [1.468, 6.622, 18.124], [5.498, 1.204, 18.528], [3.051, 6.586, 21.907], [6.894, 8.224, 20.021], [5.577, 6.586, 22.109], [4.46, 1.334, 22.396], [0.652, 4.837, 23.921], [5.61, 0.94, 16.295], [8.3, 10.085, 21.912], [7.048, 10.085, 23.495], [9.711, 4.835, 22.396], [8.343, 8.334, 23.869], [2.989, 3.112, 19.781], [0.652, 8.332, 23.922], [2.809, 6.631, 19.825], [0.156, 8.491, 18.443], [6.907, 1.346, 20.04], [1.69, 4.89, 20.046], [3.766, 5.145, 16.402], [6.722, 6.75, 17.921], [8.299, 6.585, 21.913], [0.327, 6.584, 22.101], [5.901, 4.834, 23.92], [4.838, 8.529, 16.366], [9.416, 4.841, 20.251], [4.464, 4.834, 22.391], [5.899, 1.334, 23.922], [3.046, 3.08, 21.908], [3.092, 1.336, 23.871], [1.699, 1.324, 20.159], [8.297, 3.088, 21.911], [9.727, 6.12, 14.586], [5.579, 10.086, 22.103], [8.892, 3.885, 15.733], [4.514, 3.067, 18.32], [5.432, 9.856, 15.044], [5.536, 0.999, 12.094], [9.756, 0.223, 13.373], [4.962, 4.951, 14.566], [3.884, 0.433, 14.045], [10.19, 2.085, 11.588], [2.728, 6.771, 12.423], [0.608, 8.377, 13.909], [8.757, 0.632, 15.872], [0.269, 3.811, 14.688], [2.215, 6.38, 15.985], [1.656, 8.359, 19.944], [9.549, 4.454, 11.382], [6.703, 9.989, 18.266], [4.191, 6.69, 18.358], [8.092, 5.995, 16.192], [3.957, 7.014, 13.956], [0.08, 10.254, 15.251], [7.468, 2.294, 15.828], [6.923, 4.699, 19.462], [10.164, 8.555, 16.455]]}, "structure_after_r2SCAN": {"cell_angstrom": [10.5, 10.5, 29.0], "elements": "O O O Si O O Si Si O O O O O O Si O O Si Si O O O Si O O Si Si Si Si O O O Si Si O O O O O O O O O Si O Si O O O O O O Si Si Si O Si O Si O Si O O Si O Si Si O O O O O O O Hf O O O Hf O O O Hf O O O O Hf Hf Hf O Hf Hf Hf O Hf Hf O Hf O Hf Hf O O O Hf Hf O O O O O Hf O O O Hf O O O Hf Hf O Hf O Hf Hf O O O O O O O O O Hf O O O O O O O O O Po O O Dy O O Po O O Po Po O O O O Dy O Po Po O O", "tags": "00101011101100111000011000001111010101111000110011001100011111110000110021212221121112122211212111211121221221111212221222212111111222112222121211111111111111111111111", "positions_angstrom": [[1.993, 1.491, 8.671], [4.124, 2.274, 7.274], [1.269, 2.995, 18.034], [9.264, 4.665, 5.75], [0.58, 8.447, 9.636], [5.684, 2.677, 5.243], [6.162, 10.275, 8.618], [3.805, 3.629, 11.089], [9.108, 10.143, 10.777], [8.797, 4.752, 7.304], [6.103, 8.148, 12.197], [0.663, 5.829, 9.61], [2.145, 7.383, 7.734], [10.11, 0.345, 8.426], [7.048, 5.902, 10.217], [8.469, 7.804, 13.2], [3.199, 3.597, 9.593], [0.971, 0.713, 7.664], [4.201, 2.12, 5.668], [4.209, 0.537, 5.306], [8.827, 8.846, 5.759], [5.362, 3.293, 10.836], [10.417, 9.911, 9.808], [0.707, 1.694, 6.381], [6.186, 9.282, 5.739], [2.077, 8.446, 6.502], [9.853, 7.606, 6.069], [4.667, 9.713, 6.127], [6.183, 1.902, 10.87], [3.735, 8.04, 11.067], [7.092, 5.75, 11.854], [6.845, 4.656, 9.193], [0.854, 7.152, 8.699], [9.039, 2.952, 10.884], [7.365, 2.613, 7.373], [3.758, 5.06, 11.88], [4.688, 10.034, 7.716], [5.064, 2.838, 13.857], [-0.154, 1.767, 15.947], [3.219, 2.439, 12.053], [0.535, 4.794, 16.243], [10.065, 7.369, 7.696], [2.804, 2.816, 5.095], [7.881, 3.848, 8.291], [6.214, 1.218, 9.392], [10.138, 0.429, 11.861], [1.689, 9.894, 7.106], [1.978, 3.761, 7.372], [8.57, 6.434, 9.904], [5.79, 6.819, 9.9], [3.549, 8.567, 5.826], [7.71, 10.076, 7.763], [4.318, 1.655, 13.004], [9.88, 5.833, 10.648], [2.926, 2.761, 8.241], [8.186, 3.61, 5.077], [1.425, 3.113, 5.987], [5.938, 9.29, 9.858], [7.058, 7.041, 12.893], [1.908, 5.177, 13.947], [5.302, 8.122, 10.762], [0.946, 10.525, 10.953], [7.626, 2.388, 11.415], [9.93, 7.056, 13.414], [9.304, 6.249, 5.333], [7.235, 2.443, 5.751], [7.643, 9.903, 6.152], [7.726, 0.898, 5.46], [8.951, 3.081, 9.28], [-0.112, 6.741, 11.862], [0.268, 4.088, 5.416], [0.856, 7.983, 5.518], [8.023, 4.735, 23.577], [9.032, 6.199, 17.977], [1.479, 2.982, 23.201], [1.033, 9.956, 17.848], [8.021, 1.235, 23.572], [0.007, 9.983, 21.815], [9.394, 8.232, 22.102], [3.876, 1.26, 19.967], [6.032, 4.435, 16.076], [0.005, 2.984, 21.814], [5.124, 8.301, 18.258], [9.276, 3.029, 18.11], [6.835, 2.297, 17.631], [2.73, 9.99, 21.618], [6.487, 6.458, 14.27], [1.479, 9.983, 23.203], [1.48, 6.481, 23.196], [6.73, 6.482, 23.204], [3.842, 10.007, 18.104], [0.004, 4.669, 18.415], [4.146, 8.235, 22.099], [2.431, 9.968, 19.511], [2.774, 8.235, 23.569], [7.731, 9.971, 19.467], [7.661, 6.393, 19.476], [9.102, 8.222, 19.811], [6.726, 2.982, 23.201], [9.101, 10.163, 17.905], [7.787, 2.919, 19.493], [4.956, 4.909, 17.924], [0.331, 1.234, 23.629], [3.857, 8.239, 19.968], [2.774, 4.732, 23.567], [9.393, 1.233, 22.102], [0.002, 1.327, 18.31], [5.582, 8.236, 23.629], [5.255, 2.982, 21.811], [3.904, 4.8, 19.849], [9.17, 1.231, 19.933], [1.107, 6.535, 17.894], [5.155, 1.104, 18.318], [2.732, 6.484, 21.613], [6.591, 8.145, 19.731], [5.258, 6.484, 21.815], [4.141, 1.232, 22.101], [0.332, 4.736, 23.627], [5.223, 0.987, 16.095], [7.981, 9.983, 21.618], [6.729, 9.983, 23.201], [9.391, 4.733, 22.102], [8.024, 8.233, 23.575], [2.665, 2.996, 19.49], [0.333, 8.23, 23.628], [2.483, 6.556, 19.549], [-0.184, 8.29, 18.206], [6.588, 1.224, 19.812], [1.392, 4.786, 19.821], [3.528, 4.998, 16.089], [6.393, 6.609, 17.684], [7.98, 6.483, 21.619], [0.008, 6.482, 21.807], [5.581, 4.733, 23.626], [4.771, 8.487, 16.122], [9.085, 4.724, 20.009], [4.144, 4.733, 22.097], [5.58, 1.232, 23.628], [2.727, 2.978, 21.614], [2.772, 1.234, 23.577], [1.386, 1.216, 19.757], [7.977, 2.986, 21.617], [9.498, 5.716, 14.211], [5.26, 9.984, 21.808], [8.54, 3.882, 15.551], [4.189, 2.975, 18.047], [5.393, 9.862, 14.884], [5.452, 0.983, 11.987], [9.947, 0.051, 13.363], [4.716, 4.987, 14.271], [3.781, 0.402, 13.871], [10.106, 2.048, 11.655], [2.534, 6.794, 12.358], [0.729, 7.833, 13.953], [7.707, 0.073, 15.21], [-0.15, 3.584, 14.819], [2.039, 6.319, 15.671], [1.299, 8.243, 19.72], [9.532, 4.427, 11.348], [6.373, 9.923, 17.986], [3.811, 6.627, 17.996], [7.96, 6.116, 16.011], [3.687, 7.072, 13.941], [-0.908, 10.105, 15.439], [6.836, 2.422, 15.612], [6.584, 4.598, 19.243], [9.419, 8.048, 16.234]]}, "notes_on_the_results": {"known_limit": "Where our DFT code holds a lanthanide's 4f shell in the core, it uses pslibrary's PAW files with an added f projector. That projector was set by agreement with VASP, so a repeat in VASP isn't wholly independent. "}, "run_times": ["melt and quench of 2 cells with the learned potential PET-MAD, 64 runs (167 atoms): 2,096 to 4,806 s each on 4 vCPUs (AMD EPYC, Intel Xeon).", "r²SCAN relaxation in our DFT code, 128 runs (167 atoms): 538 to 2,374 s each on 16 vCPUs (AMD EPYC, Intel Xeon).", "HSE06 single point in our DFT code, 4 runs (167 atoms): 766 to 1,958 s each on 16 vCPUs (AMD EPYC, Intel Xeon)."]}